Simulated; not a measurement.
{"formula": "K2Co2F7", "space_group": "Ama2", "property": "altermagnetism and spin splitting", "method": {"name": "r²SCAN+U (U = 2.3 eV on Co)", "program": "dft", "known_error": "Its classing of a given order agreed with a second analysis for all 137 antiferromagnets in our tests, so it is as sure as the calculated order and structure."}, "notes": ["The remaining notes are on the crystal's structure and ground state.", "In our tests on five chlorides and bromides, the gap in r²SCAN with a U was up to 1.5 eV too narrow. We have tested no fluoride, whose gap may be several eV too narrow.", "r²SCAN+U can choose the wrong magnetic order, or give one to a crystal that really has none.", "With a U, an order of the d orbitals can distort a crystal far more than it really does."], "structure": {"cell": {"a": 5.822, "b": 26.449, "c": 4.026}, "sites": [["K", "4b", 0.25, 0.0511, 0], ["K", "4b", 0.25, 0.2978, 0.4984], ["Co", "4b", 0.25, 0.1583, 0.4979], ["Co", "4b", 0.25, 0.4448, 0.0038], ["F", "4a", 0, 0, 0.505], ["F", "4b", 0.25, 0.1558, 0.9979], ["F", "4b", 0.25, 0.4465, 0.5028], ["F", "8c", 0.0181, 0.1058, 0.4974], ["F", "8c", 0.0202, 0.206, 0.4982]], "relaxed_in": "r²SCAN+U (U = 2.3 eV on Co)", "starting_structure": "a calculated one from the Alexandria database"}, "values": {"is_altermagnet": false, "largest_spin_moment_within_a_sphere_μB": 3.08, "best_other_order_less_best_altermagnet_meV_per_magnetic_atom": -33}, "ground_state": {"method": "r²SCAN+U", "program": "dft", "energy_above_hull_meV_per_atom": 18, "magnetic_order": "antiferromagnetic"}, "notes_on_the_results": {"notes": ["In the calculated order, spins are opposed in all of the Co1–Co2 pairs at 3.99 Å and in all of the Co1–Co1 pairs at 4.03 Å. An element's sites are numbered as they come in the structure. The real crystal's pattern can be another.", "It isn't an altermagnet, since a translation takes one spin's atoms to the other's, which makes the two spins' bands the same at every k-point. Of the orders that were searched, the best altermagnet lies 33 meV per Co higher. That compares the best order of each sort on the structure and k-points of the search's rougher runs, and so leaves out what each gains by relaxing.", "The remaining notes are on the crystal's structure and ground state.", "The crystal's structure is within 0.1 Å of space group Cmcm.", "The crystal's relaxation began in space group Cmcm with 22 atoms in the primitive cell, and didn't keep that symmetry."]}}